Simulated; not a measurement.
{"formula": "Rb2TlBiF6", "space_group": "P2_1/c", "property": "electric field gradients and quadrupole couplings", "method": {"name": "r²SCAN", "program": "dft", "known_error": "In our tests on 74 crystals, 83 quadrupole couplings of various elements lay typically 10% from the measured ones, and within 25% four times in five, though small ones can be far off."}, "notes": ["The gradients are for atoms at rest. Vzz is the tensor's principal value of largest size. A coupling is the size of eQVzz/h, for the isotope's tabulated quadrupole moment Q (Stone, IAEA, INDC(NDS)-0833, 2021, and for Bi arXiv:2503.19488). A site's number counts its element's sites in the structure's order. The gradients are calculated with harder PAW data than usual, which can change the gradients at elements other than Bi by about a tenth.", "Spin–orbit coupling is left out, which can move the gradients at and beside Tl and Bi. In our tests it moved some heavy elements' by next to nothing, and Bi's in Bi₂Se₃ by over half.", "The remaining notes are on the crystal's structure and ground state.", "Without spin–orbit coupling, the gap in r²SCAN of a compound of Pb, Bi or Po can be far wider than the real one, as it is in PbTe and Bi₂Te₃.", "With spin–orbit coupling a gap in r²SCAN is usually too narrow, so it needn't be nearer the real one than the gap without."], "caution": "Some of these results are doubtful; see the notes after them.", "structure": {"cell": {"a": 6.621, "b": 6.92, "c": 11.394, "beta": 124.44}, "sites": [["Rb", "4e", 0.2266, 0.0534, 0.746], ["Tl", "2a", 0, 0, 0], ["Bi", "2d", 0.5, 0, 0.5], ["F", "4e", 0.1757, 0.1811, 0.451], ["F", "4e", 0.2536, 0.7354, 0.4282], ["F", "4e", 0.3894, 0.0583, 0.2751]], "relaxed_in": "r²SCAN", "starting_structure": "a calculated one from the Alexandria database"}, "values": {"sites": {"Rb": {"Vzz_1e21_V_per_m2": -2.98, "asymmetry": 0.9, "isotope": "87Rb", "quadrupole_coupling_size_MHz": 9.63, "highest_NQR_line_MHz": 5.42}, "Tl": {"Vzz_1e21_V_per_m2": -3.94, "asymmetry": 0.45}, "Bi": {"Vzz_1e21_V_per_m2": 3.67, "asymmetry": 0.32, "Vzz_axis": "at 59° to its shortest bond (to F)", "isotope": "209Bi", "quadrupole_coupling_size_MHz": 37.4, "highest_NQR_line_MHz": 6.18}, "F1": {"Vzz_1e21_V_per_m2": 4.71, "asymmetry": 0.11}, "F2": {"Vzz_1e21_V_per_m2": 4.78, "asymmetry": 0.07}, "F3": {"Vzz_1e21_V_per_m2": 4.68, "asymmetry": 0.09}}}, "ground_state": {"method": "r²SCAN", "program": "dft", "energy_above_hull_meV_per_atom": 36, "magnetic_order": "none"}, "notes_on_the_results": {"notes": ["By Löwdin's projections, Bi's p orbital along the axis of Vzz holds 0.43 electrons, and the two across it 0.44 each on average. These counts move charge from anions to cations, so they compare only between sites with like neighbours, and to about 0.03 electron. In our tests an imbalance of under 0.2 electron followed the gradient poorly.", "Where the asymmetry is near 1, Vzz's sign and axis say little.", "The remaining notes are on the crystal's structure and ground state.", "Learned potentials relaxed some other structures of this formula and put them higher, and DFT didn't calculate them, so one may still be lower."]}, "run_times": {"this_property": ["r²SCAN single point with electric field gradients (20 atoms, 96 k-points, 800 eV cutoff): 47 s on 16 vCPUs (Intel Xeon).", "r²SCAN single point (20 atoms, 96 k-points): 13 s on 16 vCPUs (AMD EPYC).", "Together these used 16 vCPU-minutes."]}}